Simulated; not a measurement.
{"formula": "CuNiPt2O6", "space_group": "Cmmm", "property": "electric field gradients and quadrupole couplings", "method": {"name": "r²SCAN+U (U = 3 eV on Cu and 2.4 eV on Ni)", "program": "our DFT code", "known_error": "In our tests on 74 crystals, none a known magnet or with a U, 83 quadrupole couplings lay typically 10% from the measured ones, but small ones can be far off, and in four salts with nearly degenerate d orbitals Fe's Mössbauer splittings were mostly 1.6 to 3 times too large."}, "notes": ["The gradients are for atoms at rest. Vzz is the tensor's principal value of largest size. A coupling is the size of eQVzz/h, for the isotope's tabulated quadrupole moment Q (Stone, IAEA, INDC(NDS)-0833, 2021). A site's number counts its element's sites in the structure's order.", "Spin–orbit coupling is left out, which can move the gradients at and beside Pt. In our tests it moved some heavy elements' by next to nothing, and Bi's in Bi₂Se₃ by over half.", "The gradient at Ni is less sure than the known error says. In our repeats of gradients over 0.3 × 10²¹ V/m² that passed our other checks, our DFT code's and VASP's sizes differed by over a quarter at 17 of 48 sites of Ni and 12 of 44 of Ir, against 4% of all others.", "The gradients are those of the magnetic state, whose order, uneven filling of the orbitals or slight distortion can give a site a gradient or an asymmetry that the structure's symmetry forbids. Where it makes a site's atoms differ, the largest is given. An NQR line leaves out the hyperfine field of that order, which would split it.", "The remaining notes are on the crystal's structure and ground state.", "In our tests on ten oxides and oxychlorides of divalent Cu, the gap in r²SCAN with a U missed measured ones by 0.4 eV on average, and was from 1.0 too narrow to 0.4 too wide.", "r²SCAN+U can choose the wrong magnetic order, or give one to a crystal that really has none.", "Where Cu is beyond divalent, the gap and the moments can be false: r²SCAN with a U gave both to LaCuO₃, whose films are paramagnetic metals (Wang et al., arXiv:2504.07369, 2025)."], "caution": "The crystal's structure or ground state is in some doubt; see the notes after the results.", "values": {"sites": {"Cu": {"Vzz_1e21_V_per_m2": -21.3, "asymmetry": 0.02, "Vzz_axis": "along a", "isotope": "63Cu", "quadrupole_coupling_size_MHz": 113, "highest_NQR_line_MHz": 56.6}, "Ni": {"Vzz_1e21_V_per_m2": -17.3, "asymmetry": 0.01, "isotope": "61Ni", "quadrupole_coupling_size_MHz": 67.9, "highest_NQR_line_MHz": 34.0}, "Pt": {"Vzz_1e21_V_per_m2": null}, "O1": {"Vzz_1e21_V_per_m2": -8.79, "asymmetry": 0.66, "isotope": "17O", "quadrupole_coupling_size_MHz": 5.44, "highest_NQR_line_MHz": 1.52}, "O2": {"Vzz_1e21_V_per_m2": -13.2, "asymmetry": 0.29, "isotope": "17O", "quadrupole_coupling_size_MHz": 8.19, "highest_NQR_line_MHz": 2.42}}}, "structure": {"cell": {"a": 6.958, "b": 9.726, "c": 3.115}, "sites": [["Cu", "2a", 0, 0, 0], ["Ni", "2b", 0.5, 0, 0], ["Pt", "4f", 0.25, 0.25, 0.5], ["O", "4j", 0, 0.1416, 0.5], ["O", "8p", 0.1939, 0.3732, 0]], "relaxed_in": "r²SCAN+U (U = 3 eV on Cu and 2.4 eV on Ni)", "starting_structure": "a calculated one from the Open Quantum Materials Database"}, "ground_state": {"method": "r²SCAN+U", "program": "our DFT code", "energy_above_hull_meV_per_atom": 33, "magnetic_order": "antiferromagnetic"}, "notes_on_the_results": {"notes": ["In 10²¹ V/m², Vzz comes out as +6.86 (asymmetry 0.56) at Pt. That isn't given as a value, since it's what is left of large parts that cancel, on which our codes have disagreed.", "By Löwdin's projections, Cu's d orbitals hold 9.28 electrons, and dxy + dx²−y² − (dxz + dyz)/2 − dz² is −0.66, with z along the axis of Vzz. These counts move charge from anions to cations, so they compare only between sites with like neighbours, and to about 0.03 electron. A positive imbalance makes Vzz more positive, but uneven p orbitals, which aren't counted, often outweigh it.", "The remaining notes are on the crystal's structure and ground state.", "The electrons with a U may settle in several states, and this is the lowest that a search found in this cell."]}, "run_times": {"this_property": ["Our DFT code, r²SCAN+U single point with electric field gradients (20 atoms, 192 k-points, spin-polarised): 18 s on 16 vCPUs (AMD EPYC).", "Our DFT code, r²SCAN+U single point (20 atoms, 192 k-points, spin-polarised): 20 s on 16 vCPUs (AMD EPYC).", "Together these used 10 vCPU-minutes."]}}